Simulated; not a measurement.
{"formula": "Sr5LaTe6", "space_group": "C2/m", "property": "orbital make-up of the electronic states", "method": {"name": "r²SCAN+rVV10, with Löwdin's projections of the states", "program": "our DFT code", "known_error": "In our tests on 61 crystals, our DFT code and VASP agreed within 0.05 eV on a centre and 1 point on a share nine times in ten, but another choice of orbitals often changes a share by 10 to 60% of itself, and typically moves a centre by 0.1 eV, or by 0.3 for an early metal's d and 0.7 for a metal's p."}, "notes": ["Our DFT code projects the states on free atoms' orbitals, made orthogonal by Löwdin's method, and our own script averages over energy, so counts and shares are approximate.", "A shell's centre is the mean energy of the middle 80% of its filled states, over all its element's atoms, and its marks are the means around their 10% and 90% points. Its count includes its share of the bonds, so a formally empty shell has one too.", "Energies are from the Fermi level, and states are counted down to −12 eV, or −17 for La 5d, Te 5s and Te 5p. A shell may have gaps between its marks, so its centre is a mean and needn't be a level. Weight in a distant band can pull a mark far out, and the centre too.", "Densities of states are of both spins, and are converged to about 5%, except beside narrow peaks and in dips. Those at the Fermi level are averaged over about 0.1 eV, so beside a steep edge they take in its tail.", "The rest of the states lies in shells that aren't named, such as most elements' outer s, or in no orbital, as between the atoms. Most metals' empty p shells aren't projected on, so their neighbours' counts and shares take in part of that weight.", "The empty d shell of Sr is projected on for the shares, and not for the counts.", "The d shells of Sr and La are wide enough to take in part of the neighbours' states, so their weight in the filled states and at the Fermi level can be too high.", "The f shell of La is empty in the free atom, so its count is mixed in from other states, and its weight in the filled states and at the Fermi level depends much on the projection.", "These states are calculated without spin–orbit coupling, which would split Te 5p."], "structure": {"cell": {"a": 8.101, "b": 14.026, "c": 8.103, "beta": 109.47}, "sites": [["Sr", "2a", 0, 0, 0], ["Sr", "4g", 0, 0.3319, 0], ["Sr", "4h", 0, 0.1663, 0.5], ["La", "2d", 0, 0.5, 0.5], ["Te", "4i", 0.254, 0, 0.7481], ["Te", "8j", 0.2467, 0.3356, 0.7471]], "relaxed_in": "r²SCAN+rVV10", "starting_structure": "a calculated one from the Alexandria database"}, "values": {"filled_shells": {"La 5d": {"electrons_per_atom": 2.1, "centre_eV": null, "lower_mark_eV": null, "upper_mark_eV": -0.2}, "La 4f": {"electrons_per_atom": 0.2, "centre_eV": -3.02, "lower_mark_eV": -4.0, "upper_mark_eV": -0.8}, "Te 5s": {"electrons_per_atom": 1.8, "centre_eV": -12.12, "lower_mark_eV": -12.3, "upper_mark_eV": -12.0}, "Te 5p": {"electrons_per_atom": 5.2, "centre_eV": -3.72, "lower_mark_eV": -4.7, "upper_mark_eV": -3.0}}, "states_at_the_fermi_level_per_eV_per_atom": 0.25, "mean_states_per_eV_per_atom_in_ranges_from_the_fermi_level": {"−1.5 to 0 eV": 0.056, "−0.3 to 0 eV": 0.2, "0 to 0.3 eV": 0.36, "0 to 1.5 eV": 1.14}, "shares_at_the_fermi_level_percent": {"Sr 4d": 54, "La 5d": 32, "Te 5p": 6, "La 4f": 4, "the rest": 4}, "states_at_the_fermi_level_per_eV_per_atom_of_its_element": {"Sr 4d": 0.33, "La 5d": 0.97, "La 4f": 0.13, "Te 5s": 0.001, "Te 5p": 0.029}}, "ground_state": {"method": "r²SCAN+rVV10", "program": "our DFT code", "energy_above_hull_meV_per_atom": 28, "magnetic_order": "none"}, "notes_on_the_results": {"notes": ["Part of La 5d lies far down, among the s bands, which pull its lower mark down to −9.4 eV, and can pull its centre too, which comes out at −3.72 eV, so neither is given as a value.", "Within 1.5 eV of the Fermi level the density of states, per eV and atom and averaged over about 0.1 eV, is highest (5.08) at +0.80 eV. It stays above half of that from +0.68 to +0.93 eV. Unaveraged, it is under 0.002, as in a gap or a very light band, from about −2.39 to −0.59 eV.", "The remaining notes are on the crystal's structure and ground state.", "The ground state's Fermi level lies about 0.6 eV above a gap of about 1.8 eV, with 1 electron between them for every 12 atoms."]}, "run_times": {"this_property": ["Our DFT code, r²SCAN+rVV10 single point with density of states, 2 runs (12 atoms, 180 k-points, 900-point k-mesh for the density of states): 93 s to 1.8 min each on 16 vCPUs (AMD EPYC).", "Of these, the runs added for the analysis of the shells (methods run: r²SCAN+rVV10) used 28 vCPU-minutes.", "Of these, the runs added for the analysis of the Fermi level (methods run: r²SCAN+rVV10) used 25 vCPU-minutes.", "A calculation may also rest on runs that weren't added for it."]}}